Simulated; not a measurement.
{"material": "amorphous SiO₂/largely crystalline HfO₂ with an oxide layer of 75% Mg and 25% Ge", "family": "dipole layers between amorphous silica and largely crystalline hafnia", "design": {"dopant": "Ge", "codopant": "Mg", "share": 75}, "added_cations_1e14_per_cm2": {"Ge": 1.81, "Mg": 5.44}, "method": "Learned potentials made this structure. NEP89 quenched the two films, and PET-MAD relaxed them, and then, with every mass set to 25 u, melted the middle of the stack at 5000 K, held it at 3200 K for 4.5 ps, cooled it to 1400 K in 9 ps and then to 100 K, and relaxed it. r²SCAN at 500 eV (PAW, Γ point, dipole correction) then relaxed it for up to 12 steps, towards 0.12 eV/Å. Atoms tagged 0 stayed where the potentials put them, and those tagged 2 moved as one body. The undoped stacks' and crystalline oxides' values were calculated beforehand in the DFT code, with the same PAW files. A threshold shift is the vacuum step of a blank, which is the same stack with a layer of HfO₂, less this stack's.", "check_against_measurements": "This method missed its check: for six elements, differences between mean shifts were 0.32 V off, where 0.25 was allowed and predicting no change gives 0.44. That supports a large change's direction, and not its size. The other quantities are unchecked. No measured shift was compared for Ge.", "limits": "There is no silicon channel, gate metal or fixed charge, and the layer was put at the interface by hand. The potentials have no explicit long-range electrostatics. PET-MAD's energies favour large dipoles more than r²SCAN's do, so it probably exaggerates differences between layers. The slab's free faces can set its gap. The melt's height is fixed by an assumed volume for each oxide, which the added thickness mostly repeats.", "note": "This is one small glass. Its step scatters from glass to glass by 0.6 to 1.2 V, depending on the layer, so only the mean of many is a prediction. A state's shares are as the DFT code divides it among the atoms, and another division would give other shares.", "zero_of_the_shifts": "The blank only adds HfO₂ to HfO₂, which should shift nothing, yet its vacuum step lies 0.26 ± 0.05 V from that of the stack with no layer, for an unknown cause. So the zero of these shifts is unsure by about that much, and those from the blank were mostly more negative than the measured ones.", "threshold_shift_of_all_cells_V": {"mean": -0.305, "standard_error": 0.086, "cells": 127, "mean_from_the_stack_with_no_layer": -0.042}, "r2SCAN": {"vacuum_step_hafnia_less_silica_eV": -1.885, "slab_gap_eV": 3.808, "highest_filled_state_shares": {"O": 0.94, "Si": 0.01, "Hf": 0.0, "Mg": 0.01, "Ge": 0.03}, "lowest_empty_state_shares": {"O": 0.42, "Si": 0.0, "Hf": 0.58, "Mg": 0.0, "Ge": 0.0}, "threshold_shift_V": -0.042, "largest_force_left_eV_per_angstrom": 0.054, "dopants": {"Ge": {"effective_coordination_number": 3.91, "oxygen_bond_angstrom": 1.738, "share_of_its_oxygens_on_Si": 0.38, "share_of_its_oxygens_on_Hf": 0.38}, "Mg": {"effective_coordination_number": 4.25, "oxygen_bond_angstrom": 2.028, "share_of_its_oxygens_on_Si": 0.43, "share_of_its_oxygens_on_Hf": 0.62}}, "Si_O_Si_bridges": 42, "oxygens_on_one_Si": 13, "O_O_bonds": 0}, "structure_from_the_learned_potentials": {"cell_angstrom": [10.5, 10.5, 28.0], "elements": "O O O O Si O O Si Si Si O O Si O O O O Si Si O O O O O Si Si O Si O O O O O Si Si Si O Si Si Si Si O O O O O O Si O O O O O O O O O O Si Si Si O O Si O O Si O O O Si O O O O O Hf O O Hf O O O O Hf O O O O O O O Hf O Hf O Hf O O Hf O O Hf Hf Hf Hf O Hf Hf O O Hf O O Hf O O O O O O Hf Hf O Hf O O O O O Hf Hf Hf O O Hf O Hf O O Hf O O O O O Mg Mg O Mg Ge O Mg O Mg O Ge Mg O O O O", "tags": "101101000001100010010001011001010111111110001101100101011110111010010001211112222122122111112211122211121112211212122121211121121212222212211222111111111111111111", "positions_angstrom": [[2.992, 7.251, 9.511], [8.428, 9.501, 7.253], [1.337, 2.449, 9.369], [0.992, 5.652, 13.345], [6.46, 1.243, 5.776], [8.904, 4.931, 13.025], [7.334, 5.438, 5.493], [0.918, 10.482, 6.29], [5.293, 10.36, 8.021], [8.407, 6.592, 5.952], [3.147, 2.494, 5.859], [6.954, 0.752, 15.776], [7.326, 4.485, 13.021], [2.041, 4.934, 5.83], [6.105, 4.55, 7.743], [6.341, 0.931, 7.369], [5.163, 10.42, 9.623], [0.314, 2.493, 8.103], [7.405, 8.448, 7.948], [1.809, 10.006, 9.975], [0.814, 1.424, 7.013], [8.409, 8.034, 5.121], [5.873, 8.886, 7.56], [4.617, 5.192, 9.948], [0.693, 5.272, 6.697], [5.156, 10.489, 11.238], [5.319, 1.562, 11.71], [3.574, 0.929, 5.904], [9.287, 2.164, 8.496], [5.451, 2.819, 9.53], [3.861, 0.274, 7.38], [3.765, 9.895, 11.822], [2.281, 0.068, 5.392], [0.547, 9.447, 9.096], [2.08, 5.189, 12.145], [9.982, 5.611, 13.991], [6.173, 0.852, 18.655], [1.429, 6.723, 9.442], [9.119, 1.319, 9.891], [6.257, 7.422, 16.475], [2.192, 10.153, 11.531], [7.872, 6.982, 7.444], [10.147, 10.115, 5.342], [5.003, 0.852, 5.106], [6.382, 9.691, 11.908], [0.347, 7.934, 9.585], [0.218, 3.897, 7.362], [6.38, 2.461, 10.81], [3.131, 4.449, 13.413], [9.927, 5.966, 5.926], [1.153, 6.205, 7.925], [6.376, 5.723, 13.328], [7.592, 0.254, 5.116], [2.061, 1.276, 11.804], [3.555, 4.084, 7.87], [7.582, 1.444, 10.36], [1.309, 9.315, 12.575], [6.954, 3.743, 11.582], [1.108, 2.365, 10.978], [6.264, 4.364, 6.111], [4.101, 6.614, 10.522], [9.773, 10.365, 9.555], [1.278, 5.756, 10.717], [4.898, 4.13, 8.784], [10.038, 1.958, 11.104], [6.743, 2.852, 5.662], [3.355, 4.049, 6.244], [1.663, 3.635, 11.727], [0.94, 9.397, 7.494], [4.732, 4.597, 5.556], [8.635, 9.6, 5.643], [7.607, 8.571, 9.525], [4.57, 9.527, 21.078], [4.649, 1.497, 14.611], [4.127, 9.683, 16.718], [3.373, 0.97, 19.344], [1.47, 5.774, 18.56], [7.339, 0.78, 22.838], [2.041, 9.525, 20.872], [0.799, 2.527, 22.46], [7.338, 7.783, 22.85], [7.382, 6.246, 16.625], [7.338, 4.276, 22.844], [4.895, 4.281, 22.887], [8.876, 0.394, 15.841], [4.895, 7.775, 22.889], [4.574, 2.529, 21.073], [3.36, 6.769, 18.566], [8.765, 0.493, 19.356], [3.043, 4.202, 19.102], [0.602, 3.771, 18.34], [8.116, 7.589, 12.119], [6.044, 2.528, 22.467], [9.817, 9.526, 21.081], [6.689, 2.953, 18.781], [7.681, 3.051, 17.033], [1.896, 2.227, 18.847], [4.897, 0.78, 22.889], [7.29, 6.036, 20.889], [6.042, 9.527, 22.47], [10.098, 2.053, 16.302], [8.399, 4.225, 19.18], [7.29, 9.772, 18.794], [0.793, 6.028, 22.463], [5.956, 2.697, 15.545], [0.558, 8.776, 14.306], [6.42, 8.059, 18.0], [3.456, 7.777, 21.358], [6.038, 6.028, 22.47], [6.006, 4.955, 18.644], [9.129, 9.68, 14.34], [8.703, 7.779, 21.372], [2.551, 1.875, 16.95], [7.288, 9.529, 20.885], [9.525, 3.999, 17.145], [4.573, 6.029, 21.07], [10.151, 4.281, 22.891], [9.718, 7.165, 14.376], [2.092, 7.78, 22.836], [1.671, 2.551, 14.49], [9.819, 6.031, 21.077], [7.836, 6.195, 18.618], [3.029, 8.051, 16.959], [5.044, 2.834, 17.543], [3.459, 4.278, 21.355], [2.048, 7.906, 15.261], [3.377, 6.305, 11.965], [2.045, 2.53, 20.872], [9.81, 5.9, 17.93], [2.092, 4.274, 22.829], [4.289, 4.929, 17.513], [3.46, 0.778, 21.355], [8.706, 4.28, 21.37], [10.152, 0.779, 22.89], [9.821, 2.531, 21.077], [0.797, 9.525, 22.462], [8.709, 7.971, 19.324], [8.709, 0.779, 21.367], [2.092, 0.775, 22.826], [4.716, 6.841, 16.344], [10.395, 9.455, 18.853], [2.042, 6.034, 20.876], [10.15, 7.776, 22.894], [7.294, 2.533, 20.883], [2.275, 5.368, 16.757], [4.799, 4.374, 15.588], [3.276, 2.401, 13.362], [1.818, 4.504, 14.977], [0.796, 10.388, 15.555], [5.384, 10.171, 15.182], [1.276, 1.548, 15.809], [0.759, 0.623, 18.607], [7.962, 8.048, 13.95], [10.22, 4.716, 15.352], [4.618, 5.551, 13.971], [7.173, 3.315, 14.141], [6.957, 8.199, 11.089], [4.336, 0.893, 17.72], [1.186, 8.043, 18.157], [8.938, 9.604, 17.327], [6.487, 8.439, 15.237], [5.369, 7.544, 10.726]]}, "structure_after_r2SCAN": {"cell_angstrom": [10.5, 10.5, 28.0], "elements": "O O O O Si O O Si Si Si O O Si O O O O Si Si O O O O O Si Si O Si O O O O O Si Si Si O Si Si Si Si O O O O O O Si O O O O O O O O O O Si Si Si O O Si O O Si O O O Si O O O O O Hf O O Hf O O O O Hf O O O O O O O Hf O Hf O Hf O O Hf O O Hf Hf Hf Hf O Hf Hf O O Hf O O Hf O O O O O O Hf Hf O Hf O O O O O Hf Hf Hf O O Hf O Hf O O Hf O O O O O Mg Mg O Mg Ge O Mg O Mg O Ge Mg O O O O", "tags": "101101000001100010010001011001010111111110001101100101011110111010010001211112222122122111112211122211121112211212122121211121121212222212211222111111111111111111", "positions_angstrom": [[2.939, 7.217, 9.525], [8.428, 9.501, 7.253], [1.348, 2.393, 9.346], [0.832, 5.45, 13.226], [6.46, 1.243, 5.776], [8.765, 4.678, 12.922], [7.334, 5.438, 5.493], [0.918, 10.482, 6.29], [5.293, 10.36, 8.021], [8.407, 6.592, 5.952], [3.147, 2.494, 5.859], [6.697, 0.447, 15.569], [7.17, 4.352, 12.969], [2.041, 4.934, 5.83], [6.105, 4.55, 7.743], [6.341, 0.931, 7.369], [5.147, 10.384, 9.621], [0.314, 2.493, 8.103], [7.405, 8.448, 7.948], [1.857, 9.938, 9.907], [0.814, 1.424, 7.013], [8.409, 8.034, 5.121], [5.873, 8.886, 7.56], [4.609, 5.164, 9.963], [0.693, 5.272, 6.697], [5.12, 10.421, 11.233], [5.285, 1.497, 11.671], [3.574, 0.929, 5.904], [9.287, 2.164, 8.496], [5.394, 2.763, 9.47], [3.861, 0.274, 7.38], [3.728, 9.829, 11.829], [2.281, 0.068, 5.392], [0.544, 9.423, 9.085], [2.053, 5.118, 12.106], [9.837, 5.367, 13.883], [5.87, 0.531, 18.433], [1.383, 6.691, 9.448], [9.113, 1.323, 9.887], [5.964, 7.151, 16.289], [2.157, 10.046, 11.479], [7.872, 6.982, 7.444], [10.147, 10.115, 5.342], [5.003, 0.852, 5.106], [6.339, 9.612, 11.908], [0.311, 7.914, 9.59], [0.218, 3.897, 7.362], [6.314, 2.401, 10.751], [3.029, 4.424, 13.431], [9.927, 5.966, 5.926], [1.153, 6.205, 7.925], [6.333, 5.645, 13.433], [7.592, 0.254, 5.116], [1.963, 1.155, 11.778], [3.555, 4.084, 7.87], [7.571, 1.434, 10.35], [1.224, 9.149, 12.426], [6.772, 3.744, 11.497], [1.11, 2.305, 10.943], [6.264, 4.364, 6.111], [4.056, 6.58, 10.514], [9.804, 10.376, 9.58], [1.225, 5.673, 10.688], [4.898, 4.13, 8.784], [10.02, 2.007, 11.095], [6.743, 2.852, 5.662], [3.355, 4.049, 6.244], [1.86, 3.53, 11.62], [0.94, 9.397, 7.494], [4.732, 4.597, 5.556], [8.635, 9.6, 5.643], [7.606, 8.618, 9.519], [4.266, 9.192, 20.842], [4.395, 1.266, 14.456], [3.847, 9.368, 16.492], [3.066, 0.632, 19.105], [1.196, 5.52, 18.395], [7.035, 0.446, 22.601], [1.737, 9.191, 20.636], [0.495, 2.193, 22.224], [7.035, 7.449, 22.613], [7.101, 5.983, 16.414], [7.035, 3.942, 22.608], [4.592, 3.947, 22.65], [8.624, 0.089, 15.588], [4.592, 7.441, 22.653], [4.27, 2.195, 20.837], [3.093, 6.546, 18.455], [8.454, 0.179, 19.128], [2.781, 3.893, 18.909], [0.366, 3.492, 18.118], [8.012, 7.357, 11.99], [5.74, 2.193, 22.23], [9.514, 9.192, 20.844], [6.423, 2.608, 18.571], [7.422, 2.71, 16.841], [1.591, 1.886, 18.612], [4.593, 0.445, 22.653], [6.986, 5.702, 20.652], [5.739, 9.192, 22.234], [9.829, 1.79, 16.066], [8.141, 3.892, 18.962], [6.987, 9.464, 18.55], [0.49, 5.693, 22.226], [5.745, 2.406, 15.379], [0.295, 8.533, 14.054], [6.088, 7.748, 17.82], [3.152, 7.443, 21.121], [5.734, 5.694, 22.234], [5.768, 4.64, 18.442], [8.842, 9.343, 14.134], [8.399, 7.445, 21.135], [2.252, 1.569, 16.72], [6.985, 9.194, 20.648], [9.271, 3.686, 16.961], [4.269, 5.695, 20.834], [9.847, 3.947, 22.655], [9.504, 6.89, 14.282], [1.788, 7.446, 22.6], [1.458, 2.416, 14.292], [9.515, 5.697, 20.84], [7.572, 5.881, 18.393], [2.752, 7.74, 16.769], [4.758, 2.517, 17.389], [3.155, 3.944, 21.118], [1.727, 7.683, 15.095], [3.327, 6.25, 11.948], [1.742, 2.196, 20.636], [9.53, 5.597, 17.735], [1.788, 3.94, 22.593], [4.043, 4.596, 17.381], [3.157, 0.443, 21.119], [8.403, 3.945, 21.133], [9.848, 0.445, 22.653], [9.518, 2.197, 20.841], [0.494, 9.191, 22.225], [8.414, 7.662, 19.09], [8.405, 0.444, 21.13], [1.788, 0.441, 22.589], [4.435, 6.542, 16.095], [10.081, 9.132, 18.621], [1.739, 5.7, 20.64], [9.846, 7.441, 22.657], [6.99, 2.199, 20.646], [2.076, 5.191, 16.612], [4.608, 4.077, 15.49], [3.118, 2.344, 13.234], [1.641, 4.334, 14.869], [0.494, 10.19, 15.23], [5.108, 9.898, 14.942], [0.999, 1.337, 15.527], [0.429, 0.315, 18.388], [7.667, 7.572, 13.849], [10.06, 4.452, 15.225], [4.524, 5.472, 14.079], [6.931, 3.114, 13.995], [6.907, 8.148, 11.029], [4.033, 0.586, 17.479], [0.883, 7.72, 17.958], [8.65, 9.308, 17.09], [6.192, 8.17, 15.062], [5.299, 7.553, 10.653]]}, "run_times": ["melt and quench of 2 cells with the learned potential PET-MAD, 64 runs (162 atoms): 1,965 to 5,062 s each on 4 vCPUs (AMD EPYC, Intel Xeon).", "r²SCAN relaxation, 128 runs (162 atoms): 95 to 1,274 s each on 16 vCPUs (AMD EPYC, Intel Xeon).", "HSE06 single point, 3 runs (162 atoms): 422 to 584 s each on 16 vCPUs (AMD EPYC)."]}